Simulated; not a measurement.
{"formula": "Ta3N5", "space_group": "Cmcm", "property": "relaxed structure and ground state", "method": {"name": "RPBE", "program": "dft", "in_general": "The crystal is relaxed with density functional theory in a plane-wave PAW code, using RPBE, a GGA functional, with spin. DFT starts from a learned potential's guess (PET-MAD or PET-OMat) where that lies near the starting structure, and from the starting structure too where the guess goes far. A few collinear magnetic orders are tried wherever a moment survives, and the relaxation keeps the starting symmetry unless such an order lowers it. All this is at 0 K, for perfectly ordered crystals, without zero-point energy, spin–orbit coupling, a Hubbard U or long-range dispersion forces."}, "values": {"volume_Å3_per_atom": 13.19, "density_g_per_cm3": 9.65, "formation_energy_eV_per_atom": -0.891, "band_gap_eV": 1.29, "least_direct_gap_eV": 1.51, "magnetic_order": "none"}, "structure": {"cell": {"a": 3.92, "b": 10.356, "c": 10.396}, "sites": [["Ta", "4c", 0, 0.1976, 0.25], ["Ta", "8f", 0, 0.1333, 0.5593], ["N", "4c", 0, 0.7627, 0.25], ["N", "8f", 0, 0.0468, 0.119], ["N", "8f", 0, 0.3087, 0.0742]], "relaxed_in": "RPBE", "starting_structure": "a measured one from the Crystallography Open Database", "before_relaxation": {"space_group": "Cmcm", "cell": {"a": 3.886, "b": 10.212, "c": 10.262}, "sites": [["Ta", "4c", 0, 0.1971, 0.25], ["Ta", "8f", 0, 0.1346, 0.5591], ["N", "4c", 0, 0.7632, 0.25], ["N", "8f", 0, 0.047, 0.1195], ["N", "8f", 0, 0.3086, 0.0738]]}}, "measured": ["Measured at 16 K: a = 3.886 Å, b = 10.212 Å and c = 10.262 Å (Acta Crystallographica C 47, 2291, 1991; COD 1005006). The relaxed volume is 3.6% larger. In the measured cell, the relaxed fractional coordinates put every atom within 0.02 Å of its measured place."], "notes_on_the_results": {"notes": ["Relaxed Ta₃N₅: space group Cmcm, 16 atoms in the primitive cell, 13.19 Å³ per atom, 9.65 g/cm³", "Neighbours: Ta1 has 6 N (4 at 2.07 and 2 at 2.16 Å) and 6 Ta (2 at 3.28 and 4 at 3.29 Å). Ta2 has 6 N at 1.97 to 2.29 Å and 6 Ta at 3.02 to 3.35 Å. N1 has 4 Ta (2 at 2.07 and 2 at 2.26 Å). N2 has 3 Ta (1 at 1.97, 1 at 2.06 and 1 at 2.07 Å). N3 has 4 Ta (2 at 2.06, 1 at 2.16 and 1 at 2.29 Å).", "Formation energy: −0.891 eV per atom, from bcc Ta (space group Im-3m) and N₂ molecules.", "Magnetism: no moments survive from a start with parallel spins.", "Band gap (RPBE): 1.29 eV, indirect, from a point near k = (0.29, 0, 0) to the zone-boundary point k = (0, 1, 0). The least direct gap is 1.51 eV, at a point near k = (0, 0.5, 0). Here k is in the reciprocal axes of the conventional cell."]}, "run_times": {"this_calculation": ["RPBE single point, 2 runs (16 atoms): 10 s (48 k-points, spin-polarised) and 10 s (180 k-points) on 4 vCPUs.", "RPBE relaxation (16 atoms, 48 k-points, 7 steps): 11 s on 4 vCPUs (Intel Xeon).", "RPBE single point with band energies, 3 runs (16 atoms, 48 k-points): from 7 s (bands at 10 k-points) to 14 s (bands at 24 k-points) on 4 vCPUs (Intel Xeon), summing to 35 s.", "Together these used 4.4 vCPU-minutes."]}}